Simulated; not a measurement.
{"formula": "In2IrO6", "space_group": "P4_2/mnm", "property": "Mössbauer parameters", "of": {"nucleus": "193Ir"}, "method": {"name": "r²SCAN", "program": "dft", "known_error": "These runs use the DFT code's usual PAW data, as the ground state did."}, "notes": ["The hyperfine field rests on the calculated magnetic order, leaves out its orbital and dipolar parts, which can be as large, and isn't given as a value. It has hardly been tested at this nucleus, and may be several times off.", "Spin–orbit coupling is left out, which can move the gradients at and beside In and Ir. In our tests it moved some heavy elements' by next to nothing, and Bi's in Bi₂Se₃ by over half.", "The gradients are those of the magnetic state, whose order, uneven filling of the orbitals or slight distortion can give a site a gradient or an asymmetry that the structure's symmetry forbids.", "The gradient at Ir depends on how its open d shell is filled, which spin–orbit coupling, left out here, can change. In our tests on four salts of Fe with nearly degenerate d orbitals, the splittings were mostly 1.6 to 3 times too large.", "A range runs over a site's atoms, which the magnetic state makes differ.", "The remaining notes are on the crystal's structure and ground state.", "The magnetic orders were compared without spin–orbit coupling, which is strong on Ir, and can change which is lowest.", "r²SCAN can choose the wrong magnetic order, or give one to a crystal that really has none."], "caution": "The crystal's structure or ground state is in some doubt; see the notes after the results.", "values": {"sites": {"Ir": {"isomer_shift_mm_per_s": {"from": 0.73, "to": 0.75}, "quadrupole_splitting_mm_per_s": -6.25, "Vzz_1e21_V_per_m2": -38.7, "asymmetry": {"from": 0.53, "to": 0.55}, "Vzz_axis": "along c", "contact_hyperfine_field_T": null}}}, "structure": {"cell": {"a": 4.741, "c": 9.828}, "sites": [["In", "4e", 0, 0, 0.3317], ["Ir", "2a", 0, 0, 0], ["O", "4f", 0.2787, 0.2787, 0], ["O", "8j", 0.3131, 0.3131, 0.3476]], "relaxed_in": "r²SCAN", "starting_structure": "a calculated one from the Alexandria database"}, "ground_state": {"method": "r²SCAN", "program": "dft", "energy_above_hull_meV_per_atom": 62, "magnetic_order": "antiferromagnetic"}, "notes_on_the_results": {"notes": ["The parameters are for atoms at rest. Velocities are for the γ ray of 73 keV. The splitting has the sign of eQVzz, for the ground level's tabulated quadrupole moment Q of +751 mb (Stone, IAEA, INDC(NDS)-0833, 2021).", "At Ir the calculation gives a contact hyperfine field of size 33.9 to 36.8 T.", "By Löwdin's projections in the DFT code, Ir's d orbitals hold 6.59 electrons, and dxy + dx²−y² − (dxz + dyz)/2 − dz² is −0.38, with z along the axis of Vzz. These counts move charge from anions to cations, so they compare only between sites with like neighbours, and to about 0.03 electron. A positive imbalance makes Vzz more positive, but uneven p orbitals, which aren't counted, often outweigh it.", "The isomer shift is against Ir metal, from the density at the nucleus by a straight line that is fitted to the measured shifts of 7 sites. So few sites make the known error itself unsure, and five of them are complex ions, which we calculated in salts of our own choice.", "The remaining notes are on the crystal's structure and ground state.", "Without a U, the gap in r²SCAN of a compound with moments on an open d shell can be several times too narrow.", "We don't give the band gap with spin–orbit coupling, which is in doubt."]}, "run_times": {"this_property": ["r²SCAN single point with electric field gradients (36 atoms, 192 k-points, spin-polarised): 47 s on 16 vCPUs (Intel Xeon).", "r²SCAN single point (36 atoms, 192 k-points, spin-polarised): 56 s on 16 vCPUs (AMD EPYC).", "Together these used 27 vCPU-minutes."]}}